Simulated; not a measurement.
{"formula": "Ba3Pd4Zn2", "space_group": "C2/m", "property": "orbital make-up of the electronic states", "method": {"name": "r²SCAN, with Löwdin's projections of the states", "program": "our DFT code", "known_error": "In our tests on 61 crystals, our DFT code and VASP agreed within 0.05 eV on a centre and 1 point on a share nine times in ten, but another choice of orbitals often changes a share by 10 to 60% of itself, and typically moves a centre by 0.1 eV, or by 0.3 for an early metal's d and 0.7 for a metal's p."}, "notes": ["Our DFT code projects the states on free atoms' orbitals, made orthogonal by Löwdin's method, and our own script averages over energy, so counts and shares are approximate.", "A shell's centre is the mean energy of the middle 80% of its filled states, over all its element's atoms, and its marks are the means around their 10% and 90% points. Its count includes its share of the bonds, so a formally empty shell has one too.", "In our tests against measurement (in arXiv:1505.05245 and arXiv:2007.11150), r²SCAN put the d states of Zn and Cd 1.6 to 3.2 eV too high.", "Energies are from the Fermi level, and states are counted down to −12 eV, or −17 for Ba 5p and Zn 3d. A shell may have gaps between its marks, so its centre is a mean and needn't be a level. Weight in a distant band can pull a mark far out, and the centre too.", "Densities of states are of both spins, and are converged to about 5%, except beside narrow peaks and in dips. Those at the Fermi level are averaged over about 0.1 eV, so beside a steep edge they take in its tail.", "The empty d shell of Ba is projected on for the shares, and not for the counts.", "The d shell of Ba is wide enough to take in part of the neighbours' states, so its weight at the Fermi level can be too high.", "These states are calculated without spin–orbit coupling, which would split Ba 5p."], "caution": "Some of these results are doubtful; see the notes after them.", "values": {"filled_shells": {"Ba 5p": {"electrons_per_atom": 6.0, "centre_eV": -13.99, "lower_mark_eV": -14.3, "upper_mark_eV": -13.7}, "Pd 4d": {"electrons_per_atom": 9.6, "centre_eV": -2.84, "lower_mark_eV": -4.0, "upper_mark_eV": -1.8}, "Zn 3d": {"electrons_per_atom": 10.0, "centre_eV": -7.23, "lower_mark_eV": -7.3, "upper_mark_eV": -7.1}}, "states_at_the_fermi_level_per_eV_per_atom": 0.51, "mean_states_per_eV_per_atom_in_ranges_from_the_fermi_level": {"−1.5 to 0 eV": 0.36, "−0.3 to 0 eV": 0.48, "0 to 0.3 eV": 0.5, "0 to 1.5 eV": 0.65}, "shares_at_the_fermi_level_percent": {"Ba 5d": 42, "Pd 4d": 15, "the rest": 42}, "states_at_the_fermi_level_per_eV_per_atom_of_its_element": {"Ba 5d": 0.65, "Pd 4d": 0.18, "Zn 3d": 0.01}}, "structure": {"cell": {"a": 11.38, "b": 4.474, "c": 9.069, "beta": 101.02}, "sites": [["Ba", "2a", 0, 0, 0], ["Ba", "4i", 0.3797, 0, 0.616], ["Pd", "4i", 0.0932, 0, 0.6468], ["Pd", "4i", 0.2624, 0, 0.912], ["Zn", "4i", 0.3191, 0, 0.2069]], "relaxed_in": "r²SCAN", "starting_structure": "a guess, made by putting other elements into another crystal's structure, and relaxing or resizing it with learned potentials"}, "ground_state": {"method": "r²SCAN", "program": "our DFT code", "energy_above_hull_meV_per_atom": 27, "magnetic_order": "none"}, "notes_on_the_results": {"notes": ["Within 1.5 eV of the Fermi level the density of states, per eV and atom and averaged over about 0.1 eV, is highest (0.85) at +1.45 eV. Within 1.5 eV of the Fermi level it is lowest (0.26) at −0.90 eV.", "The rest of the states lies in shells that aren't named, such as most elements' outer s, or in no orbital, as between the atoms. At the Fermi level it is so large that the named shells are a poor description. Most metals' empty p shells aren't projected on, so their neighbours' counts and shares take in part of that weight."]}, "run_times": {"this_property": ["Our DFT code, r²SCAN single point with density of states, 2 runs (9 atoms, 324 k-points, 2,048-point k-mesh for the density of states): 58 to 59 s each on 16 vCPUs (AMD EPYC).", "Of these, the runs added for the analysis of the shells (methods run: r²SCAN) used 16 vCPU-minutes.", "Of these, the runs added for the analysis of the Fermi level (methods run: r²SCAN) used 15 vCPU-minutes.", "A calculation may also rest on runs that weren't added for it."]}}